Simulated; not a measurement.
{"formula": "Bi5Sb2O12", "space_group": "C2/m", "property": "orbital make-up of the electronic states", "method": {"name": "r²SCAN, with Löwdin's projections of the states", "program": "our DFT code", "known_error": "In our tests on 61 crystals, our DFT code and VASP agreed within 0.05 eV on a centre and 1 point on a share nine times in ten, but another choice of orbitals often changes a share by 10 to 60% of itself, and typically moves a centre by 0.1 eV, or by 0.3 for an early metal's d and 0.7 for a metal's p."}, "notes": ["Our DFT code projects the states on free atoms' orbitals, made orthogonal by Löwdin's method, and our own script averages over energy, so counts and shares are approximate.", "A shell's centre is the mean energy of the middle 80% of its filled states, over all its element's atoms, and its marks are the means around their 10% and 90% points. Its count includes its share of the bonds, so a formally empty shell has one too.", "What a shell has below the lowest energy that is counted, as in the 2s bands of N, O and F, is left out, so its count can be short.", "Energies are from the Fermi level, and states are counted down to −12 eV, or −17 for Bi 6s and Sb 5s. A shell may have gaps between its marks, so its centre is a mean and needn't be a level. Weight in a distant band can pull a mark far out, and the centre too.", "Densities of states are of both spins, and are converged to about 5%, except beside narrow peaks and in dips. Those at the Fermi level are averaged over about 0.1 eV, so beside a steep edge they take in its tail.", "The rest of the states lies in shells that aren't named, such as most elements' outer s, or in no orbital, as between the atoms.", "These states are calculated without spin–orbit coupling, which would split Bi 6p and Sb 5p."], "values": {"filled_shells": {"Bi 6s": {"electrons_per_atom": 1.8, "centre_eV": -11.07, "lower_mark_eV": -12.8, "upper_mark_eV": -3.5}, "Bi 6p": {"electrons_per_atom": 1.3, "centre_eV": -6.2, "lower_mark_eV": -7.9, "upper_mark_eV": -3.3}, "Sb 5s": {"electrons_per_atom": 0.9, "centre_eV": -10.71, "lower_mark_eV": -12.3, "upper_mark_eV": -3.1}, "Sb 5p": {"electrons_per_atom": 1.1, "centre_eV": -7.88, "lower_mark_eV": -8.8, "upper_mark_eV": -6.1}, "O 2p": {"electrons_per_atom": 4.8, "centre_eV": -5.47, "lower_mark_eV": -8.2, "upper_mark_eV": -3.6}}, "states_at_the_fermi_level_per_eV_per_atom": 0.082, "mean_states_per_eV_per_atom_in_ranges_from_the_fermi_level": {"−1.5 to 0 eV": 0.035, "−0.3 to 0 eV": 0.079, "0 to 0.3 eV": 0.087, "0 to 1.5 eV": 0.3}, "shares_at_the_fermi_level_percent": {"Bi 6p": 33, "O 2p": 30, "Sb 5s": 21, "Sb 5p": 1, "Bi 6s": 1, "the rest": 14}, "states_at_the_fermi_level_per_eV_per_atom_of_its_element": {"Bi 6s": 0.003, "Bi 6p": 0.1, "Sb 5s": 0.16, "Sb 5p": 0.009, "O 2p": 0.039}}, "structure": {"cell": {"a": 13.301, "b": 6.184, "c": 7.687, "beta": 110.03}, "sites": [["Bi", "2a", 0, 0, 0], ["Bi", "4i", 0.2879, 0, 0.1509], ["Bi", "4i", 0.3085, 0, 0.6862], ["Sb", "4h", 0, 0.2459, 0.5], ["O", "4i", 0.0051, 0, 0.3261], ["O", "4i", 0.4969, 0, 0.6729], ["O", "8j", 0.1488, 0.241, 0.0982], ["O", "8j", 0.1602, 0.2626, 0.6071]], "relaxed_in": "r²SCAN", "starting_structure": "a calculated one from the Alexandria database"}, "ground_state": {"method": "r²SCAN", "program": "our DFT code", "energy_above_hull_meV_per_atom": 128, "magnetic_order": "none"}, "notes_on_the_results": {"notes": ["Within 1.5 eV of the Fermi level the density of states, per eV and atom and averaged over about 0.1 eV, is highest (0.51) at +1.40 eV. Unaveraged, it is under 0.002, as in a gap or a very light band, from about −2.72 to −0.87 eV.", "The remaining notes are on the crystal's structure and ground state.", "Spin–orbit coupling takes the ground state's density of states at the Fermi level from 0.08 to 0.15 per eV per atom."]}, "run_times": {"this_property": ["Our DFT code, r²SCAN single point with density of states (19 atoms, 245 k-points, 1,296-point k-mesh for the density of states): 2.7 min on 16 vCPUs (Intel Xeon)."]}}